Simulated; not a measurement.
{"formula": "Ag2Al2TeSe3", "space_group": "C2", "property": "point defect", "of": {"defect": "Se vacancy", "site": ["Se", "4c", 0.2495, 0.2697, 0.7107]}, "method": {"name": "DD-RSH-CAM supercell at one k-point, with the atoms held where r²SCAN+rVV10 left them after a search in PBEsol, and corrected for its size", "program": "VASP 6.6.1, with our DFT code for the band gap and the permittivities, and pydefect 0.10.1 for the correction", "known_error": "Seven anion vacancies' levels were 0.2 eV from measured ones on average."}, "notes": ["Charges from +2 to −4 were calculated, in a supercell of 48 atoms whose images lie 11.1 Å apart. There, at one mean-value k-point, away from Γ, VASP relaxed 21 defect structures with PBEsol, and then, with r²SCAN+rVV10, the best at each charge that the defect held. A relaxation stops, often at its first step in the second functional, once it is predicted to gain under 4 meV more in the first or 8 meV in the second, and that gain is counted. One that runs out of steps may have up to 50 meV left. The size correction (after Kumagai and Oba) uses a static permittivity of 8.4 to 8.9 by axis. Of two sites it is on the one that is lowest at a charge of +2, by 0.21 eV in PBEsol. Its other charges were started only there, and on another site its levels may differ.", "Only the nearest neighbours are listed, so longer bonds may be left out.", "The remaining notes are on the crystal's structure and ground state.", "r²SCAN+rVV10 puts Cu's and Ag's filled d levels too high, so such a compound's gap is typically 0.6 to 1.1 eV too narrow, and can close."], "values": {"host_band_gap_eV": 2.71, "stable_charges": [2, 0, -1], "transition_levels": [{"charges": "+2/0", "above_valence_band_eV": 0.94, "below_conduction_band_eV": 1.77}, {"charges": "0/-1", "above_valence_band_eV": 2.11, "below_conduction_band_eV": 0.6}]}, "structure": {"cell": {"a": 12.573, "b": 6.013, "c": 6.137, "beta": 117.71}, "sites": [["Ag", "4c", 0.133, 0, 0.873], ["Al", "4c", 0.129, 0.5251, 0.3892], ["Te", "2a", 0, 0.2886, 0], ["Se", "2b", 0, 0.7369, 0.5], ["Se", "4c", 0.2495, 0.2697, 0.7107]], "relaxed_in": "r²SCAN+rVV10", "starting_structure": "a calculated one from the Open Quantum Materials Database"}, "ground_state": {"method": "r²SCAN+rVV10", "program": "our DFT code", "energy_above_hull_meV_per_atom": 29, "magnetic_order": "none"}, "notes_on_the_results": {"notes": ["VASP then ran DD-RSH-CAM on five of the defect's structures and on the perfect cell, with the atoms held. Those are the states that were stable in r²SCAN or might become so, and the hybrid hasn't tested any other charge. The valence-band top is the perfect cell's highest level, moved by r²SCAN's step from its k-point to the true top, and the gap of 2.7 eV is DD-RSH-CAM's by our DFT code. These values leave out spin–orbit coupling, which narrows the ground state's gap by 0.06 eV. DD-RSH-CAM's share of exact exchange falls from 100% at short range to 15% at long range, which is the inverse of the crystal's electronic permittivity, and is half way between at 0.4 Å.", "As the Fermi level rises through the gap, the defect's charge goes from +2 to 0, then −1. (+2/0) lies 0.94 eV above the valence-band top and 1.77 eV below the conduction-band bottom. It takes more than one electron at once (negative U), and there the charge +1 lies 0.89 eV higher. (0/−1) lies 2.11 eV above the valence-band top and 0.60 eV below the conduction-band bottom.", "Counting from the valence-band top, the study from r²SCAN+rVV10's energies, in HSE06's gap of 2.2 eV, has (+2/0) at 0.45 eV; (0/−1) at 1.80 eV. That puts (+2/0) 1.74 eV and (0/−1) 0.39 eV below HSE06's conduction-band bottom.", "At a charge of +2, one Al atom nearby moves 1.2 Å away from the site, and then has 2 Se at 2.35 Å, 1 Te at 2.54 Å and 1 Ag at 2.77 Å, while one other Al atom moves 1.1 Å away from the site. At a charge of 0, one Ag atom nearby moves 1.5 Å towards the site, and then has 1 Ag at 2.66 Å, 2 Al at 2.81 Å, 1 Te at 2.81 Å and 1 Se at 3.14 Å, while one other Ag atom moves 1.4 Å towards the site. At a charge of −1, with one unpaired electron and 71% of the atoms' spin on two Al, one Te, two Ag and one Se, one Ag atom nearby moves 1.6 Å towards the site, and then has 1 Ag at 2.65 Å, 2 Al at 2.66 to 2.84 Å, 1 Te at 2.83 Å and 1 Se at 3.21 Å, while one other Ag atom moves 1.5 Å towards the site."]}, "run_times": {"this_property": ["Our DFT code, r²SCAN DFPT permittivity and Born charges with their ground state (8 atoms, 75 k-points, 7×7×7 k-mesh for the density and further k-points of its own for the field's response): 63 s on 16 vCPUs (AMD EPYC).", "Our DFT code, RPA@r²SCAN dielectric matrix at one q-point with its ground state (8 atoms, 4 k-points, 857 empty bands, 150 eV screening cutoff): 17 s on 16 vCPUs (AMD EPYC).", "Our DFT code, DD-RSH-CAM single point (8 atoms, 50 k-points): 81 s on 16 vCPUs (AMD EPYC).", "Our DFT code, DD-RSH-CAM's screened stand-in single point with band energies (8 atoms, 50 k-points, bands at 3 k-points): 1.9 min on 16 vCPUs (AMD EPYC).", "Our DFT code, r²SCAN single point, 2 runs (8 atoms): 8 s (50 k-points) and 30 s (200 k-points) on 4 vCPUs.", "Our DFT code, r²SCAN single point with band energies, 2 runs (8 atoms, 50 k-points): 9 s (bands at 5 k-points) and 18 s (bands at 106 k-points) on 4 vCPUs (AMD EPYC).", "Our DFT code, HSE06 single point with band energies (8 atoms, 50 k-points, bands at 3 k-points): 92 s on 16 vCPUs (AMD EPYC).", "Our DFT code, r²SCAN single point with band energies (8 atoms, 5×5×5 k-mesh, bands at 4 k-points): 18 s on 4 vCPUs (AMD EPYC).", "Our DFT code, r²SCAN DFPT Γ-point phonons, permittivity and Born charges with their ground state (8 atoms, 75 k-points, 7×7×7 k-mesh for the density and further k-points of its own for the field's response): 78 s on 16 vCPUs (AMD EPYC).", "pydefect, finite-size charge corrections, 35 runs: 2 to 5 s each on 4 vCPUs (AMD EPYC), summing to 1.7 min.", "Its runs, timed or not, include those on the perfect crystal, and the semilocal search for the defect's structures."]}}